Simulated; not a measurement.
{"formula": "BaPdIn4", "space_group": "Pmma", "property": "plasma frequency and Fermi velocity", "method": {"name": "r²SCAN", "program": "The DFT code and BoltzTraP2 26.3.1", "known_error": "In our tests on 28 metals, its plasma frequencies missed the measured ones by 13% in the median and were mostly too high, most of all in the magnets Fe and FeSn, at 1.7 and 2.6 times the measured."}, "notes": ["BoltzTraP2 interpolated the bands from 308 irreducible k-points. The sums over the Fermi surface are at 300 K, without spin–orbit coupling. The plasma frequency is Drude's, unscreened. All electrons are taken to have one mean free path λ, which isn't calculated. Correlations that make electrons heavier are left out."], "caution": "The crystal's structure or ground state is in some doubt; see the notes after the results.", "values": {"plasma_frequency_eV": 4.02, "rms_fermi_velocity_1e5_m_per_s": 7.29, "resistivity_times_mean_free_path_1e-16_ohm_m2": 23.1, "lowest_plasma_frequency_eV": 3.69, "highest_plasma_frequency_eV": 4.3, "resistivity_times_mean_free_path_along_best_axis_1e-16_ohm_m2": 21.0, "resistivity_times_mean_free_path_along_worst_axis_1e-16_ohm_m2": 26.6}, "structure": {"cell": {"a": 8.628, "b": 4.449, "c": 8.313}, "sites": [["Ba", "2e", 0.25, 0, 0.4014], ["Pd", "2e", 0.25, 0, 0.8189], ["In", "2a", 0, 0, 0], ["In", "2f", 0.25, 0.5, 0.0627], ["In", "4j", 0.0659, 0.5, 0.7154]], "relaxed_in": "r²SCAN", "starting_structure": "a calculated one from the Alexandria database"}, "ground_state": {"method": "r²SCAN", "program": "dft", "energy_above_hull_meV_per_atom": 45, "magnetic_order": "none"}, "notes_on_the_results": {"notes": ["The plasma frequency is 4.30 eV along b, 4.06 along a and 3.69 along c, with a root mean square of 4.02. On their own k-mesh, these sums have 0.31 states per eV and atom at the Fermi level.", "The resistivity times λ is 21.0 × 10⁻¹⁶ Ω m² along b, 22.4 along a and 26.6 along c, with a harmonic mean of 23.1.", "The remaining notes are on the crystal's structure and ground state.", "Another structure of this formula, one built by analogy with a form of SrPdIn₄, in space group Cmcm, lies 17 meV per atom below the crystal."]}, "run_times": {"this_property": ["r²SCAN single point with band energies, 5 runs (12 atoms, 160 k-points): from 17 s (bands at 52 k-points) to 45 s (bands at 320 k-points) on 16 vCPUs (Intel Xeon), summing to 2.4 min.", "BoltzTraP2, band interpolation and Boltzmann transport, 3 runs (12 atoms, 8 bands): from 5 s (52 irreducible k-points) to 6 s (308 irreducible k-points) on 4 vCPUs (AMD EPYC), summing to 17 s.", "Together these used 40 vCPU-minutes."]}}